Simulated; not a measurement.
{"material": "Au(111) on MgSiN₂(010) (β-NaFeO₂ structure)", "family": "metal films on covalent crystals", "design": {"metal": "Au(111)", "substrate": "MgSiN2(010)"}, "interface": "Au(111) on MgSiN₂(010) (β-NaFeO₂ structure)", "metal_structure": "fcc", "model": "A clean film on a clean face, at 0 K. It is strained to a common cell with at least six of its atoms to a layer, and never to a smaller one or a multiple of that, even where the two lattices match, so it usually meets the face at many different sites. The work of adhesion is the work to part them, or twice the metal's surface energy if that is less. The contact angle follows from it by the Young–Dupré equation.", "method": "r²SCAN+rVV10 with PAW at 450 eV, in the DFT code. The learned potential PET-MAD searched for the face's reconstruction and the film's placing, and DFT relaxed the lowest that it found, with the ceramic's lower half held and the film's outer layers rigid. There is no dipole correction. Each material's crystal and surface energy, and an insulator's band edges, were calculated once beforehand, and aren't among this design's timed runs.", "check_against_measurements": {"summary": "This method failed its check. The work of adhesion was compared with published wetting, mostly read at second hand. Nearly all is of liquid drops, whose works were divided by 0.78, the median ratio of the liquids' measured tensions to the calculated surface energies. On 27 pairs, changes were 0.65 J/m² off, where 0.45 was allowed and predicting none gives 0.61, and the values were 0.7 J/m² too high on average, perhaps because the measured faces were oxidised. Changes of metal on one crystal were 0.44 off, against 0.70, and changes of crystal 0.92, against 0.36. The angle was not scored, and the height and the barrier are unchecked. Only six of the listed crystals were compared, and no film of Sb, Bi or a compound.", "properties": {}}, "known_limit": "The work to part is the strained film's, while the metal's surface energy is the unstrained one. The contact angle, the cap on the work of adhesion and any interface energy therefore mix the two, and may be biased where the strain changes the film's area by over 5%, as it does in this cell. The size of that bias wasn't calculated.", "work_of_adhesion_J_per_m2": 1.24, "work_to_part_J_per_m2": 1.24, "work_to_part_before_sides_relax_J_per_m2": 1.72, "work_to_part_by_PET_MAD_J_per_m2": 0.72, "given_back_as_sides_relax_J_per_m2": {"film": 0.11, "ceramic": 0.37}, "contact_angle_degrees": 89, "metal_surface_energy_J_per_m2": 1.22, "ceramic_surface_energy_mean_of_both_faces_J_per_m2": 2.35, "first_layer_above_highest_ceramic_atom_angstrom": 2.14, "first_layer_to_nearest_ceramic_atom": {"Au–N": {"least_angstrom": 2.19, "mean_angstrom": 2.75, "film_atoms": 10, "film_atoms_near_the_least": 4, "near_means_within_angstrom": 0.35}, "Au–Si": {"least_angstrom": 2.47, "mean_angstrom": 3.14, "film_atoms": 10, "film_atoms_near_the_least": 3, "near_means_within_angstrom": 0.35}, "Au–Mg": {"least_angstrom": 2.61, "mean_angstrom": 3.19, "film_atoms": 10, "film_atoms_near_the_least": 4, "near_means_within_angstrom": 0.35}}, "in_the_top_angstrom_of_a_cell_of_the_bare_face": "2 N, 1 Mg and 1 Si", "area_angstrom2": 78.6, "film_principal_strains": [0.0481, 0.0303], "angle_as_laid_between_film_shortest_in_plane_bond_and_face_shortest_repeat_degrees": 0.0, "k_mesh": [5, 2, 1], "electron_barrier_with_HSE06_edges_eV": 3.36, "ceramic_HSE06_gap_on_its_mesh_eV": 5.58, "barrier_range_over_the_middle_atoms_eV": 0.34, "barrier_definition": "The bulk's HSE06 conduction edge, lined up on the electrostatic potential at the slab's middle atoms, less the slab's r²SCAN+rVV10 Fermi level. The range is the span of those atoms' line-ups. That span is between single sites of a thin, relaxed slab, and isn't the mean's error. In 173 test designs the innermost atoms alone moved the mean by at most about 0.25 eV.", "bulk_HSE06_and_r2SCAN_edges_seconds_on_16_CPUs": 57, "crystals": ["MgSiN₂ is indexed in Pna21, with a = 5.263 Å, b = 6.444 Å, c = 4.979 Å, as DFT relaxed it. It started from the Materials Project's entry mp-3677, which PET-MAD relaxed first."], "structure_relaxed_by_PET_MAD": {"cell_angstrom": [[0.0, 5.263, 0.0], [-14.936, 0.0, 0.0], [0.0, 0.0, 31.76]], "elements": ["N", "N", "N", "Si", "Si", "Si", "Mg", "Mg", "Mg", "N", "N", "N", "N", "N", "N", "Mg", "Mg", "Mg", "Si", "Si", "Si", "N", "N", "N", "N", "N", "N", "Si", "Si", "Si", "Mg", "Mg", "Mg", "N", "N", "N", "N", "N", "N", "Mg", "Mg", "Mg", "Si", "Si", "Si", "N", "N", "N", "N", "N", "N", "Si", "Si", "Si", "Mg", "Mg", "Mg", "N", "N", "N", "N", "N", "N", "Mg", "Mg", "Mg", "Si", "Si", "Si", "N", "N", "N", "N", "N", "N", "Si", "Si", "Si", "Mg", "Mg", "Mg", "N", "N", "N", "N", "N", "N", "Mg", "Mg", "Mg", "Si", "Si", "Si", "N", "N", "N", "Au", "Au", "Au", "Au", "Au", "Au", "Au", "Au", "Au", "Au", "Au", "Au", "Au", "Au", "Au", "Au", "Au", "Au", "Au", "Au", "Au", "Au", "Au", "Au", "Au", "Au", "Au", "Au", "Au", "Au", "Au", "Au", "Au", "Au", "Au", "Au", "Au", "Au", "Au", "Au"], "positions_angstrom": [[-7.94, 3.154, 5.5], [-2.961, 3.154, 5.5], [-12.918, 3.154, 5.5], [-7.386, 4.611, 5.992], [-2.408, 4.611, 5.992], [-12.365, 4.611, 5.992], [-4.986, 3.083, 5.652], [-0.007, 3.083, 5.652], [-9.965, 3.083, 5.652], [-5.761, 4.98, 5.897], [-0.783, 4.98, 5.897], [-10.74, 4.98, 5.897], [-8.246, 0.272, 7.119], [-3.268, 0.272, 7.119], [-13.225, 0.272, 7.119], [-7.518, 2.146, 7.232], [-2.54, 2.146, 7.232], [-12.497, 2.146, 7.232], [-9.979, 0.374, 7.292], [-5.001, 0.374, 7.292], [-0.022, 0.374, 7.292], [-5.424, 2.058, 7.475], [-0.446, 2.058, 7.475], [-10.403, 2.058, 7.475], [-5.425, 4.689, 8.716], [-0.446, 4.689, 8.716], [-10.403, 4.689, 8.716], [-9.954, 2.996, 8.892], [-4.976, 2.996, 8.892], [-14.933, 2.996, 8.892], [-7.534, 4.809, 8.953], [-2.556, 4.809, 8.953], [-12.513, 4.809, 8.953], [-8.224, 2.875, 9.087], [-3.245, 2.875, 9.087], [-13.203, 2.875, 9.087], [-5.738, 2.374, 10.322], [-0.759, 2.374, 10.322], [-10.716, 2.374, 10.322], [-5.038, 0.445, 10.502], [-0.06, 0.445, 10.502], [-10.017, 0.445, 10.502], [-7.467, 2.261, 10.52], [-2.489, 2.261, 10.52], [-12.446, 2.261, 10.52], [-7.914, 0.573, 10.713], [-2.935, 0.573, 10.713], [-12.893, 0.573, 10.713], [-7.913, 3.204, 11.928], [-2.926, 3.208, 11.932], [-12.892, 3.209, 11.934], [-7.472, 4.889, 12.133], [-2.484, 4.898, 12.127], [-12.446, 4.899, 12.137], [-5.039, 3.077, 12.138], [-0.065, 3.081, 12.156], [-10.024, 3.07, 12.14], [-5.745, 5.008, 12.327], [-0.759, 5.027, 12.324], [-10.717, 5.003, 12.324], [-8.231, 0.228, 13.571], [-3.253, 0.254, 13.547], [-13.201, 0.267, 13.564], [-7.552, 2.174, 13.714], [-2.548, 2.18, 13.726], [-12.506, 2.205, 13.744], [-9.966, 0.347, 13.764], [-4.978, 0.37, 13.75], [-14.928, 0.384, 13.756], [-5.424, 2.062, 13.927], [-0.447, 2.071, 13.979], [-10.385, 2.047, 13.928], [-5.405, 4.69, 15.175], [-0.45, 4.703, 15.146], [-10.435, 4.663, 15.175], [-9.989, 2.981, 15.36], [-4.984, 3.005, 15.343], [-0.004, 3.041, 15.387], [-7.493, 4.77, 15.389], [-2.521, 4.784, 15.335], [-12.543, 4.827, 15.436], [-8.253, 2.894, 15.576], [-3.267, 2.899, 15.56], [-13.222, 2.924, 15.59], [-5.755, 2.28, 16.702], [-0.793, 2.477, 16.824], [-10.756, 2.26, 16.715], [-4.899, 0.413, 16.982], [-0.254, 0.444, 16.982], [-10.001, 0.376, 16.992], [-7.419, 2.049, 16.791], [-2.488, 2.204, 16.924], [-12.444, 2.124, 16.896], [-7.975, 0.506, 17.086], [-2.788, 0.533, 17.077], [-13.095, 0.575, 17.136], [-12.424, 8.15, 19.256], [-10.825, 5.312, 19.52], [-15.3, 8.229, 19.086], [-13.661, 5.476, 19.268], [-18.309, 8.098, 19.162], [-17.054, 5.398, 19.208], [-21.438, 7.948, 19.216], [-19.933, 5.257, 19.573], [-24.435, 7.972, 19.265], [-22.808, 5.222, 19.233], [-12.472, 4.498, 21.682], [-10.952, 7.163, 21.636], [-15.386, 4.563, 21.4], [-13.967, 7.18, 21.555], [-18.283, 4.462, 21.662], [-16.852, 7.131, 21.536], [-21.451, 4.405, 21.655], [-19.835, 7.196, 21.587], [-24.298, 4.43, 21.646], [-22.854, 7.038, 21.542], [-12.412, 6.227, 23.893], [-10.918, 3.596, 23.893], [-15.399, 6.227, 23.893], [-13.906, 3.596, 23.893], [-18.386, 6.227, 23.893], [-16.893, 3.596, 23.893], [-21.374, 6.227, 23.893], [-19.88, 3.596, 23.893], [-24.361, 6.227, 23.893], [-22.867, 3.596, 23.893], [-12.412, 7.982, 26.26], [-10.918, 5.35, 26.26], [-15.399, 7.982, 26.26], [-13.906, 5.35, 26.26], [-18.386, 7.982, 26.26], [-16.893, 5.35, 26.26], [-21.374, 7.982, 26.26], [-19.88, 5.35, 26.26], [-24.361, 7.982, 26.26], [-22.867, 5.35, 26.26]]}, "structure_relaxed_by_DFT": {"cell_angstrom": [[0.0, 5.263, 0.0], [-14.936, 0.0, 0.0], [0.0, 0.0, 31.76]], "elements": ["N", "N", "N", "Si", "Si", "Si", "Mg", "Mg", "Mg", "N", "N", "N", "N", "N", "N", "Mg", "Mg", "Mg", "Si", "Si", "Si", "N", "N", "N", "N", "N", "N", "Si", "Si", "Si", "Mg", "Mg", "Mg", "N", "N", "N", "N", "N", "N", "Mg", "Mg", "Mg", "Si", "Si", "Si", "N", "N", "N", "N", "N", "N", "Si", "Si", "Si", "Mg", "Mg", "Mg", "N", "N", "N", "N", "N", "N", "Mg", "Mg", "Mg", "Si", "Si", "Si", "N", "N", "N", "N", "N", "N", "Si", "Si", "Si", "Mg", "Mg", "Mg", "N", "N", "N", "N", "N", "N", "Mg", "Mg", "Mg", "Si", "Si", "Si", "N", "N", "N", "Au", "Au", "Au", "Au", "Au", "Au", "Au", "Au", "Au", "Au", "Au", "Au", "Au", "Au", "Au", "Au", "Au", "Au", "Au", "Au", "Au", "Au", "Au", "Au", "Au", "Au", "Au", "Au", "Au", "Au", "Au", "Au", "Au", "Au", "Au", "Au", "Au", "Au", "Au", "Au"], "positions_angstrom": [[-7.94, 3.154, 5.5], [-2.961, 3.154, 5.5], [-12.918, 3.154, 5.5], [-7.386, 4.611, 5.992], [-2.408, 4.611, 5.992], [-12.365, 4.611, 5.992], [-4.986, 3.083, 5.652], [-0.007, 3.083, 5.652], [-9.965, 3.083, 5.652], [-5.761, 4.98, 5.897], [-0.783, 4.98, 5.897], [-10.74, 4.98, 5.897], [-8.246, 0.272, 7.119], [-3.268, 0.272, 7.119], [-13.225, 0.272, 7.119], [-7.518, 2.146, 7.232], [-2.54, 2.146, 7.232], [-12.497, 2.146, 7.232], [-9.979, 0.374, 7.292], [-5.001, 0.374, 7.292], [-0.022, 0.374, 7.292], [-5.424, 2.058, 7.475], [-0.446, 2.058, 7.475], [-10.403, 2.058, 7.475], [-5.425, 4.689, 8.716], [-0.446, 4.689, 8.716], [-10.403, 4.689, 8.716], [-9.954, 2.996, 8.892], [-4.976, 2.996, 8.892], [-14.933, 2.996, 8.892], [-7.534, 4.809, 8.953], [-2.556, 4.809, 8.953], [-12.513, 4.809, 8.953], [-8.224, 2.875, 9.087], [-3.245, 2.875, 9.087], [-13.203, 2.875, 9.087], [-5.738, 2.374, 10.322], [-0.759, 2.374, 10.322], [-10.716, 2.374, 10.322], [-5.038, 0.445, 10.502], [-0.06, 0.445, 10.502], [-10.017, 0.445, 10.502], [-7.467, 2.261, 10.52], [-2.489, 2.261, 10.52], [-12.446, 2.261, 10.52], [-7.914, 0.573, 10.713], [-2.935, 0.573, 10.713], [-12.893, 0.573, 10.713], [-7.917, 3.202, 11.931], [-2.923, 3.208, 11.936], [-12.895, 3.209, 11.938], [-7.472, 4.888, 12.13], [-2.481, 4.899, 12.123], [-12.445, 4.9, 12.134], [-5.034, 3.078, 12.126], [-0.065, 3.083, 12.149], [-10.022, 3.07, 12.132], [-5.742, 5.003, 12.32], [-0.754, 5.03, 12.323], [-10.714, 5.0, 12.321], [-8.228, 0.23, 13.569], [-3.25, 0.26, 13.539], [-13.197, 0.275, 13.562], [-7.549, 2.173, 13.715], [-2.543, 2.181, 13.724], [-12.504, 2.212, 13.743], [-9.964, 0.347, 13.756], [-4.976, 0.37, 13.736], [-14.924, 0.39, 13.752], [-5.421, 2.062, 13.908], [-0.444, 2.076, 13.981], [-10.387, 2.046, 13.92], [-5.403, 4.689, 15.159], [-0.456, 4.709, 15.136], [-10.446, 4.66, 15.162], [-9.99, 2.981, 15.351], [-4.982, 3.003, 15.323], [-0.007, 3.051, 15.385], [-7.485, 4.767, 15.378], [-2.522, 4.786, 15.316], [-12.545, 4.838, 15.43], [-8.255, 2.898, 15.569], [-3.263, 2.906, 15.542], [-13.223, 2.942, 15.584], [-5.756, 2.264, 16.665], [-0.798, 2.504, 16.83], [-10.762, 2.254, 16.7], [-4.88, 0.41, 16.959], [-0.292, 0.45, 16.98], [-9.994, 0.372, 16.962], [-7.419, 2.053, 16.789], [-2.496, 2.224, 16.919], [-12.45, 2.131, 16.883], [-7.977, 0.505, 17.056], [-2.767, 0.547, 17.035], [-13.14, 0.601, 17.098], [-12.418, 8.155, 19.236], [-10.771, 5.288, 19.464], [-15.284, 8.316, 19.023], [-13.572, 5.514, 19.22], [-18.36, 8.101, 19.124], [-17.125, 5.414, 19.167], [-21.452, 7.913, 19.19], [-19.98, 5.258, 19.527], [-24.44, 7.939, 19.217], [-22.817, 5.171, 19.176], [-12.476, 4.515, 21.608], [-10.978, 7.145, 21.557], [-15.384, 4.593, 21.322], [-13.99, 7.196, 21.486], [-18.278, 4.471, 21.585], [-16.86, 7.143, 21.454], [-21.46, 4.398, 21.598], [-19.825, 7.194, 21.518], [-24.296, 4.406, 21.588], [-22.869, 7.019, 21.471], [-12.415, 6.221, 23.782], [-10.922, 3.59, 23.782], [-15.403, 6.221, 23.782], [-13.909, 3.59, 23.782], [-18.39, 6.221, 23.782], [-16.896, 3.59, 23.782], [-21.377, 6.221, 23.782], [-19.883, 3.59, 23.782], [-24.364, 6.221, 23.782], [-22.871, 3.59, 23.782], [-12.415, 7.976, 26.149], [-10.922, 5.344, 26.149], [-15.403, 7.976, 26.149], [-13.909, 5.344, 26.149], [-18.39, 7.976, 26.149], [-16.896, 5.344, 26.149], [-21.377, 7.976, 26.149], [-19.883, 5.344, 26.149], [-24.364, 7.976, 26.149], [-22.871, 5.344, 26.149]]}, "run_times": ["search of a film's placings with PET-MAD (136 atoms): 61 s on 16 vCPUs (AMD EPYC).", "r²SCAN+rVV10 relaxation of a slab, 5 runs (40 to 136 atoms): 66 to 560 s each on 16 vCPUs (AMD EPYC, Intel Xeon).", "r²SCAN+rVV10 levels of a slab (136 atoms): 120 s on 16 vCPUs (AMD EPYC)."]}